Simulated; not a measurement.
{"formula": "CsYBe2Cl8", "space_group": "R-3", "property": "orbital make-up of the electronic states", "method": {"name": "r²SCAN+rVV10, with Löwdin's projections of the states", "program": "our DFT code", "known_error": "In our tests on 61 crystals, our DFT code and VASP agreed within 0.05 eV on a centre and 1 point on a share nine times in ten, but another choice of orbitals often changes a share by 10 to 60% of itself, and typically moves a centre by 0.1 eV, or by 0.3 for an early metal's d and 0.7 for a metal's p."}, "notes": ["Our DFT code projects the states on free atoms' orbitals, made orthogonal by Löwdin's method, and our own script averages over energy, so counts and shares are approximate.", "A shell's centre is the mean energy of the middle 80% of its filled states, over all its element's atoms, and its marks are the means around their 10% and 90% points. Its count includes its share of the bonds, so a formally empty shell has one too.", "Energies are from the valence-band top, and states are counted down to −17 eV. A shell may have gaps between its marks, so its centre is a mean and needn't be a level. Weight in a distant band can pull a mark far out, and the centre too.", "The shares of the highest filled and the lowest empty state are means over any states that are degenerate with them. Those within 0.3 eV can differ, since a flatter band nearby can outweigh that state.", "The rest of the states lies in shells that aren't named, such as most elements' outer s, or in no orbital, as between the atoms. Most metals' empty p shells aren't projected on, so their neighbours' counts and shares take in part of that weight.", "The empty d shell of Cs isn't projected on, so the other atoms' shares take in part of that weight.", "The d shell of Y is wide enough to take in part of the neighbours' states, so its weight in the filled states can be too high.", "These states are calculated without spin–orbit coupling, which would split Cs 5p.", "The remaining notes are on the crystal's structure and ground state.", "The gap of a halide in r²SCAN+rVV10 is typically 25 to 35% too narrow, by our tests."], "caution": "The crystal's structure or ground state is in some doubt; see the notes after the results.", "values": {"filled_shells": {"Cs 5p": {"electrons_per_atom": 6.0, "centre_eV": -5.75, "lower_mark_eV": -5.8, "upper_mark_eV": -5.2}, "Y 4d": {"electrons_per_atom": 1.5, "centre_eV": null, "lower_mark_eV": null, "upper_mark_eV": -1.4}, "Cl 3p": {"electrons_per_atom": 5.4, "centre_eV": -1.9, "lower_mark_eV": -3.8, "upper_mark_eV": -0.5}}, "shares_within_0.3_eV_of_the_valence_band_top_percent": {"Cl 3p": 97, "the rest": 3}, "shares_within_0.3_eV_of_the_conduction_band_bottom_percent": {"Y 4d": 84, "Cl 3p": 7, "the rest": 10}, "shares_of_the_highest_filled_state_percent": {"Cl 3p": 96, "the rest": 4}, "shares_of_the_lowest_empty_state_percent": {"Y 4d": 83, "Cl 3p": 6, "the rest": 11}}, "structure": {"cell": {"a": 6.188, "c": 27.311}, "sites": [["Cs", "3a", 0, 0, 0], ["Y", "3b", 0, 0, 0.5], ["Be", "6c", 0, 0, 0.2502], ["Cl", "6c", 0, 0, 0.3209], ["Cl", "18f", -0.0051, 0.3102, 0.2231]], "relaxed_in": "r²SCAN+rVV10", "starting_structure": "a calculated one from the Alexandria database"}, "ground_state": {"method": "r²SCAN+rVV10", "program": "our DFT code", "energy_above_hull_meV_per_atom": 28, "magnetic_order": "none"}, "notes_on_the_results": {"notes": ["Part of Y 4d lies far down, among the s bands, which pull its lower mark down to −14.4 eV, and can pull its centre too, which comes out at −4.11 eV, so neither is given as a value.", "The highest energy at which Cs 5p holds most of the states is −5.61 eV, and the next band begins 1.05 eV above that.", "The remaining notes are on the crystal's structure and ground state.", "The crystal's relaxation moved far from the starting structure."]}, "run_times": {"this_property": ["Our DFT code, r²SCAN+rVV10 single point with density of states (12 atoms, 5×5×5 k-mesh, 11×11×11 k-mesh for the density of states): 52 s on 16 vCPUs (Intel Xeon)."]}}